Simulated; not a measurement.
{"material": "amorphous SiO₂/largely crystalline HfO₂ with an oxide layer of 50% In and 50% Sn", "family": "dipole layers between amorphous silica and largely crystalline hafnia", "design": {"dopant": "Sn", "codopant": "In", "share": 50}, "added_cations_1e14_per_cm2": {"In": 3.63, "Sn": 3.63}, "method": "Learned potentials made this structure. NEP89 quenched the two films, and PET-MAD relaxed them, and then, with every mass set to 25 u, melted the middle of the stack at 5000 K, held it at 3200 K for 4.5 ps, cooled it to 1400 K in 9 ps and then to 100 K, and relaxed it. r²SCAN at 500 eV (PAW, Γ point, dipole correction) then relaxed it for up to 12 steps, towards 0.12 eV/Å. Atoms tagged 0 stayed where the potentials put them, and those tagged 2 moved as one body. The undoped stacks' and crystalline oxides' values were calculated beforehand in the DFT code, with the same PAW files. A threshold shift is the vacuum step of a blank, which is the same stack with a layer of HfO₂, less this stack's.", "check_against_measurements": "This method missed its check: for six elements, differences between mean shifts were 0.32 V off, where 0.25 was allowed and predicting no change gives 0.44. That supports a large change's direction, and not its size. The other quantities are unchecked. No measured shift was compared for In. No measured shift was compared for Sn.", "limits": "There is no silicon channel, gate metal or fixed charge, and the layer was put at the interface by hand. The potentials have no explicit long-range electrostatics. PET-MAD's energies favour large dipoles more than r²SCAN's do, so it probably exaggerates differences between layers. The slab's free faces can set its gap. The melt's height is fixed by an assumed volume for each oxide, which the added thickness mostly repeats.", "note": "This is one small glass. Its step scatters from glass to glass by 0.6 to 1.2 V, depending on the layer, so only the mean of many is a prediction. A state's shares are as the DFT code divides it among the atoms, and another division would give other shares.", "zero_of_the_shifts": "The blank only adds HfO₂ to HfO₂, which should shift nothing, yet its vacuum step lies 0.26 ± 0.05 V from that of the stack with no layer, for an unknown cause. So the zero of these shifts is unsure by about that much, and those from the blank were mostly more negative than the measured ones. This layer's mean shift is negative from the blank and positive from the stack with no layer, so the calculation doesn't show which way it moves a threshold.", "threshold_shift_of_all_cells_V": {"mean": -0.106, "standard_error": 0.069, "cells": 125, "mean_from_the_stack_with_no_layer": 0.149}, "r2SCAN": {"vacuum_step_hafnia_less_silica_eV": -2.045, "slab_gap_eV": 2.759, "highest_filled_state_shares": {"Si": 0.03, "O": 0.95, "Hf": 0.01, "In": 0.01, "Sn": 0.0}, "lowest_empty_state_shares": {"Si": 0.01, "O": 0.57, "Hf": 0.07, "In": 0.15, "Sn": 0.19}, "threshold_shift_V": 0.132, "largest_force_left_eV_per_angstrom": 0.12, "dopants": {"In": {"effective_coordination_number": 4.9, "oxygen_bond_angstrom": 2.135, "share_of_its_oxygens_on_Si": 0.3, "share_of_its_oxygens_on_Hf": 0.75}, "Sn": {"effective_coordination_number": 4.81, "oxygen_bond_angstrom": 2.016, "share_of_its_oxygens_on_Si": 0.31, "share_of_its_oxygens_on_Hf": 0.56}}, "Si_O_Si_bridges": 42, "oxygens_on_one_Si": 12, "O_O_bonds": 0}, "structure_from_the_learned_potentials": {"cell_angstrom": [10.5, 10.5, 29.0], "elements": "Si Si O O O O Si Si O Si Si Si O O Si O O O O O Si Si Si O Si Si O O Si Si O Si O O O O O Si Si O O O O O O O O O O O Si O Si O O O Si O O O Si O O O O O O O O Si Si O O O O O O O O Hf Hf O Hf Hf O O Hf O O Hf Hf O O O Hf O O O O O O O Hf O O Hf Hf Hf Hf O O Hf Hf O O O Hf Hf O O O O O O Hf O O Hf Hf O O O O Hf O O Hf O O O Hf O Hf O O In O O O O In O Sn O In O O Sn O Sn In O Sn O O O", "tags": "0101000101110111110101010110000011101111000110111011010110100001100110101222221122222221122112121212111111122221122122211121221212122111112211111111111111111111111111", "positions_angstrom": [[0.085, 1.847, 6.207], [0.992, 8.06, 9.176], [5.733, 1.923, 8.87], [1.461, 2.853, 11.141], [9.48, 2.924, 5.576], [9.494, 8.159, 6.147], [8.336, 3.964, 6.203], [0.794, 9.637, 11.874], [6.788, 7.422, 5.918], [3.058, 3.035, 11.293], [6.851, 2.079, 10.101], [2.707, 0.872, 13.167], [6.843, 3.628, 5.628], [3.305, 6.783, 11.374], [4.817, 7.251, 11.036], [3.352, 4.309, 12.234], [6.606, 3.56, 10.676], [10.494, 8.598, 12.843], [8.656, 5.58, 6.099], [7.633, 7.761, 18.221], [0.212, 9.227, 6.498], [0.3, 4.011, 10.967], [4.4, 2.756, 8.475], [9.588, 3.583, 11.915], [8.275, 7.118, 6.579], [8.788, 6.922, 9.671], [1.211, 8.84, 10.545], [4.267, 8.167, 5.136], [3.259, 9.254, 5.886], [3.869, 7.798, 8.254], [1.657, 8.867, 5.775], [5.261, 3.991, 5.889], [4.322, 4.38, 18.894], [8.205, 5.526, 10.248], [5.277, 8.414, 12.022], [4.216, 2.88, 5.264], [3.964, 5.906, 16.491], [7.017, 1.136, 13.082], [7.06, 4.979, 11.277], [3.685, 3.236, 9.826], [1.594, 2.156, 5.658], [10.28, 0.24, 6.011], [2.362, 7.375, 8.682], [4.808, 7.897, 9.55], [10.463, 0.463, 11.641], [8.092, 7.309, 8.199], [8.333, 1.773, 9.498], [3.522, 0.689, 14.565], [6.327, 2.345, 13.916], [3.715, 9.208, 7.457], [8.674, 5.058, 13.951], [8.664, 7.841, 11.052], [5.203, 6.975, 5.815], [7.451, 4.84, 12.864], [8.313, 3.641, 7.784], [8.518, 0.922, 13.841], [9.141, 7.746, 12.643], [0.012, 2.103, 7.809], [10.368, 6.898, 9.307], [4.516, 6.73, 7.255], [3.172, 1.799, 5.935], [5.078, 5.465, 5.19], [3.427, 1.845, 7.546], [1.082, 5.375, 11.448], [10.215, 3.859, 9.482], [3.462, 0.288, 5.379], [4.916, 3.97, 7.502], [10.44, 5.915, 16.156], [6.903, 1.156, 11.468], [9.313, 2.744, 8.677], [2.487, 5.705, 12.244], [0.502, 9.185, 8.117], [5.649, 6.262, 19.898], [4.244, 4.27, 22.051], [1.768, 2.515, 23.809], [4.576, 6.02, 23.863], [9.826, 2.513, 23.864], [1.768, 6.017, 23.81], [2.333, 6.213, 13.773], [8.596, 5.892, 17.515], [3.134, 9.517, 22.336], [7.016, 9.518, 23.808], [5.722, 7.766, 23.438], [0.47, 4.262, 23.439], [4.244, 0.768, 22.052], [1.716, 7.768, 21.85], [0.469, 7.764, 23.437], [8.755, 0.546, 18.118], [2.086, 8.553, 15.455], [0.472, 0.763, 23.439], [8.384, 9.516, 22.336], [9.738, 9.178, 16.468], [2.913, 6.32, 20.242], [9.496, 0.764, 22.051], [3.938, 6.318, 18.542], [6.967, 7.763, 21.85], [2.17, 7.38, 18.029], [1.768, 9.515, 23.809], [5.091, 3.042, 16.162], [7.018, 6.019, 23.81], [6.763, 5.011, 17.658], [8.028, 9.442, 20.229], [6.48, 4.391, 19.601], [9.616, 3.778, 14.442], [5.632, 10.097, 19.542], [1.207, 7.408, 19.854], [9.944, 4.017, 19.844], [3.133, 6.019, 22.336], [5.719, 0.766, 23.438], [4.576, 9.516, 23.863], [7.014, 2.515, 23.808], [2.017, 0.966, 16.06], [4.104, 2.679, 17.977], [9.827, 6.014, 23.861], [1.716, 4.266, 21.853], [4.798, 8.132, 18.342], [8.383, 2.513, 22.337], [8.384, 6.014, 22.336], [4.574, 2.52, 23.864], [2.831, 9.458, 20.189], [0.536, 2.371, 19.728], [9.635, 4.149, 17.851], [9.494, 4.262, 22.052], [6.922, 0.371, 16.252], [3.134, 2.518, 22.336], [6.966, 0.766, 21.852], [8.235, 2.779, 20.235], [5.719, 4.268, 23.439], [9.178, 9.133, 18.582], [6.964, 4.268, 21.853], [8.268, 5.435, 19.715], [1.716, 0.768, 21.851], [9.495, 7.765, 22.049], [6.379, 8.139, 19.73], [5.921, 2.482, 18.933], [0.238, 9.364, 19.83], [5.398, 1.159, 15.301], [9.497, 6.277, 13.261], [4.245, 7.768, 22.049], [9.826, 9.514, 23.863], [1.375, 0.623, 19.738], [5.335, 6.418, 14.202], [3.896, 9.924, 18.563], [1.47, 1.648, 13.936], [0.309, 5.741, 20.203], [10.132, 1.971, 12.99], [2.199, 2.821, 16.756], [8.01, 8.355, 13.626], [6.099, 10.432, 13.663], [5.807, 5.978, 11.123], [5.82, 4.95, 15.669], [2.233, 9.952, 12.608], [0.733, 7.681, 16.535], [3.246, 1.469, 19.404], [7.216, 1.002, 19.579], [3.564, 1.699, 12.07], [4.096, 0.763, 16.987], [6.082, 8.375, 13.782], [10.484, 1.541, 16.034], [3.572, 7.222, 14.993], [0.306, 3.755, 16.154], [7.909, 5.484, 15.399], [8.835, 0.461, 15.988], [4.814, 8.783, 15.242], [10.127, 7.325, 18.264], [1.788, 10.436, 17.789]]}, "structure_after_r2SCAN": {"cell_angstrom": [10.5, 10.5, 29.0], "elements": "Si Si O O O O Si Si O Si Si Si O O Si O O O O O Si Si Si O Si Si O O Si Si O Si O O O O O Si Si O O O O O O O O O O O Si O Si O O O Si O O O Si O O O O O O O O Si Si O O O O O O O O Hf Hf O Hf Hf O O Hf O O Hf Hf O O O Hf O O O O O O O Hf O O Hf Hf Hf Hf O O Hf Hf O O O Hf Hf O O O O O O Hf O O Hf Hf O O O O Hf O O Hf O O O Hf O Hf O O In O O O O In O Sn O In O O Sn O Sn In O Sn O O O", "tags": "0101000101110111110101010110000011101111000110111011010110100001100110101222221122222221122112121212111111122221122122211121221212122111112211111111111111111111111111", "positions_angstrom": [[0.085, 1.847, 6.207], [0.968, 8.029, 9.151], [5.733, 1.923, 8.87], [1.391, 2.875, 11.085], [9.48, 2.924, 5.576], [9.494, 8.159, 6.147], [8.336, 3.964, 6.203], [0.626, 9.623, 11.822], [6.788, 7.422, 5.918], [2.982, 3.065, 11.257], [6.831, 2.116, 10.077], [2.507, 0.897, 13.064], [6.843, 3.628, 5.628], [3.228, 6.785, 11.321], [4.731, 7.287, 11.012], [3.236, 4.334, 12.226], [6.551, 3.606, 10.6], [10.322, 8.651, 12.862], [8.656, 5.58, 6.099], [7.172, 7.83, 18.018], [0.212, 9.227, 6.498], [0.233, 4.033, 10.925], [4.4, 2.756, 8.475], [9.499, 3.615, 11.846], [8.275, 7.118, 6.579], [8.768, 6.934, 9.654], [1.089, 8.767, 10.556], [4.267, 8.167, 5.136], [3.259, 9.254, 5.886], [3.869, 7.798, 8.254], [1.657, 8.867, 5.775], [5.261, 3.991, 5.889], [3.856, 4.443, 18.75], [8.168, 5.558, 10.252], [5.125, 8.476, 11.996], [4.216, 2.88, 5.264], [3.606, 5.97, 16.359], [6.768, 1.206, 13.055], [6.972, 5.021, 11.212], [3.675, 3.254, 9.821], [1.594, 2.156, 5.658], [10.28, 0.24, 6.011], [2.362, 7.375, 8.682], [4.794, 7.948, 9.543], [10.288, 0.442, 11.553], [8.092, 7.309, 8.199], [8.336, 1.802, 9.54], [3.254, 0.698, 14.487], [6.04, 2.397, 13.878], [3.715, 9.208, 7.457], [8.438, 5.132, 13.912], [8.6, 7.899, 10.995], [5.203, 6.975, 5.815], [7.27, 4.844, 12.807], [8.313, 3.641, 7.784], [8.266, 0.996, 13.794], [8.97, 7.807, 12.604], [0.012, 2.103, 7.809], [10.344, 6.866, 9.274], [4.516, 6.73, 7.255], [3.172, 1.799, 5.935], [5.078, 5.465, 5.19], [3.427, 1.845, 7.546], [0.986, 5.404, 11.401], [10.19, 3.903, 9.432], [3.462, 0.288, 5.379], [4.916, 3.97, 7.502], [10.092, 6.011, 16.0], [6.783, 1.213, 11.449], [9.313, 2.744, 8.677], [2.379, 5.738, 12.192], [0.502, 9.185, 8.117], [5.169, 6.338, 19.692], [3.649, 4.348, 21.861], [1.172, 2.592, 23.619], [3.981, 6.097, 23.673], [9.231, 2.59, 23.674], [1.172, 6.095, 23.62], [2.136, 6.289, 13.69], [8.192, 5.983, 17.348], [2.538, 9.594, 22.146], [6.421, 9.596, 23.618], [5.126, 7.843, 23.248], [-0.125, 4.34, 23.249], [3.649, 0.845, 21.862], [1.121, 7.845, 21.66], [-0.126, 7.841, 23.248], [8.466, 0.664, 18.008], [1.786, 8.668, 15.341], [-0.123, 0.84, 23.249], [7.789, 9.593, 22.146], [9.348, 9.271, 16.287], [2.392, 6.387, 20.061], [8.901, 0.842, 21.861], [3.467, 6.376, 18.391], [6.371, 7.841, 21.661], [1.725, 7.463, 17.84], [1.172, 9.593, 23.619], [4.702, 3.083, 16.042], [6.423, 6.096, 23.62], [6.372, 5.049, 17.491], [7.519, 9.521, 20.025], [6.012, 4.458, 19.416], [9.324, 3.834, 14.387], [5.154, 10.18, 19.348], [0.72, 7.516, 19.652], [9.478, 4.128, 19.732], [2.538, 6.097, 22.146], [5.124, 0.843, 23.248], [3.98, 9.594, 23.673], [6.419, 2.593, 23.618], [1.678, 1.012, 15.894], [3.653, 2.739, 17.843], [9.232, 6.091, 23.671], [1.121, 4.344, 21.663], [4.309, 8.204, 18.172], [7.788, 2.591, 22.147], [7.788, 6.092, 22.146], [3.978, 2.597, 23.674], [2.287, 9.525, 20.015], [0.061, 2.486, 19.574], [9.233, 4.265, 17.724], [8.899, 4.339, 21.862], [6.622, 0.482, 16.232], [2.538, 2.596, 22.146], [6.371, 0.843, 21.662], [7.731, 2.868, 20.047], [5.123, 4.345, 23.25], [8.712, 9.204, 18.395], [6.368, 4.345, 21.663], [7.777, 5.529, 19.603], [1.121, 0.846, 21.661], [8.899, 7.842, 21.859], [5.897, 8.209, 19.506], [5.462, 2.542, 18.78], [-0.271, 9.448, 19.668], [5.082, 1.2, 15.241], [9.282, 6.331, 13.214], [3.65, 7.846, 21.86], [9.231, 9.591, 23.673], [0.848, 0.72, 19.528], [5.074, 6.509, 14.136], [3.398, 9.981, 18.422], [1.24, 1.664, 13.8], [-0.214, 5.885, 20.037], [9.896, 1.959, 12.878], [1.845, 2.886, 16.611], [7.809, 8.416, 13.559], [5.872, 10.485, 13.631], [5.737, 6.034, 11.079], [5.46, 4.962, 15.523], [2.069, 9.97, 12.52], [0.35, 7.798, 16.33], [2.729, 1.547, 19.253], [6.771, 1.069, 19.365], [3.45, 1.721, 12.044], [3.7, 0.823, 16.882], [5.881, 8.425, 13.764], [10.176, 1.642, 15.871], [3.301, 7.342, 14.913], [-0.002, 3.86, 16.086], [7.591, 5.573, 15.304], [8.527, 0.59, 15.888], [4.583, 8.867, 15.198], [9.687, 7.439, 18.052], [1.336, 10.494, 17.609]]}, "run_times": ["melt and quench of 2 cells with the learned potential PET-MAD, 64 runs (166 atoms): 2,500 to 6,075 s each on 4 vCPUs (AMD EPYC, Intel Xeon).", "r²SCAN relaxation, 127 runs (166 atoms): 131 to 1,155 s each on 16 vCPUs (AMD EPYC, Intel Xeon).", "HSE06 single point, 4 runs (166 atoms): 437 to 1,219 s each on 16 vCPUs (AMD EPYC, Intel Xeon)."]}